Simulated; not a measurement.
{"title": "Na dissolved in V₂N", "series": ["Guests in V₂N, between the sites", "Guests in V₂N, on the V site", "Na in conducting nitrides, between the sites", "Na in conducting nitrides, on a metal's site"], "method": "Plane-wave PAW DFT in our DFT code, in a neutral periodic cell of the ideal crystal, of fixed size, at 0 K, with no zero-point energy or spin–orbit coupling. The learned potential PET-MAD-S 1.6 proposed starting structures, and gives none of the values. r²SCAN relaxed them with quicker settings: a 2×2×2 k-mesh, a smearing of 0.2 eV, coarser grids, larger cores for a host's late metals, and plane waves that fade out around 390 eV. r²SCAN's energies are single points at those structures, on a 6×6×6 mesh (interpolated from a coarser one) with that cutoff at 510 eV and a search for lower electronic and magnetic states, and are extrapolated from a smearing of 0.1 eV to none. PBEsol, RPBE and optB86b-vdW gave single points on the coarse mesh, with spin only where r²SCAN has moments and with those structures stretched to each one's own lattice, and take r²SCAN's correction for the mesh.", "definitions": "A solution energy is that of putting one guest atom in the crystal, and is positive where that costs energy. The guest comes from body-centred cubic Na. A removed host atom goes to a reservoir at either of two limits. Each is where the host meets that pure element (body-centred cubic V; N₂ gas) or, if that comes first, where the other element's vacancies cost nothing. Each method has its own limits, which are named as in r²SCAN. These are outer bounds, which ignore antisites, the host's other compounds and any that the guest would form. A relaxation volume is by how much the defect would swell the crystal at a fixed shape (which the bulk modulus also assumes), from the cell's pressure. The strain energy is roughly what that swelling would take off the solution energy, and hasn't been taken off. A route's highest saddle includes the making of any vacancy, and so is its activation energy in equilibrium, along its easiest direction. Routes and sites that aren't listed aren't compared, and may be lower.", "known_errors": "These solution energies haven't been checked against measurements. Interstitials' barriers in compounds haven't been checked against measurements. In compounds, activation energies were on average 51% off the measured ones, and 9 of 10 were too high. That misses our mark for the values. In tests, a final mesh 1.6 times as dense moved 9 solution energies by 0.03 eV on average (0.9% of their size, and 0.06 eV at most). Cells of twice the size moved 15 solution energies by 0.05 eV on average (1.4% of their size, and 0.19 eV at most). VASP in our DFT code's place moved 9 solution energies by 0.01 eV on average (0.3% of their size, and 0.03 eV at most).", "host": {"name": "V₂N", "structure": "ε-Fe₂N type, a hexagonal metal with half its octahedral holes filled", "space_group": "P-31m (162)", "r²SCAN lattice constants, Å": [4.876, 4.876, 4.515], "r²SCAN bulk modulus, GPa": 287, "supercell": "108 sites, at least 10.75 Å from their images", "formation energy, eV per atom": {"r²SCAN": -1.1, "PBEsol": -1.12, "RPBE": -0.85, "optB86b-vdW": -1.1}, "r²SCAN mean Bader charges, e": {"V": 0.89, "N": -1.79}, "r²SCAN chemical potentials, in eV from the pure elements'": {"V-rich": {"V": 0.0, "N": -3.29}, "N-rich": {"V": -1.64, "N": 0.0}}}, "sites": {"on the V site": {"solution energy, eV": {"against pure V": {"r²SCAN": 3.42, "PBEsol": 3.69, "RPBE": 3.44, "optB86b-vdW": 3.48}, "V-rich": {"r²SCAN": 3.42, "PBEsol": 3.69, "RPBE": 3.44, "optB86b-vdW": 3.48}, "N-rich": {"r²SCAN": 1.77, "PBEsol": 2.0, "RPBE": 2.17, "optB86b-vdW": 1.83}}, "agreement": "r²SCAN, PBEsol, RPBE and optB86b-vdW put its value against pure V from 3.42 to 3.69 eV, a spread of 8% of r²SCAN's value.", "in r²SCAN": {"guest's nearest atoms' distances, Å": {"N": [2.1, 2.12, 2.12]}, "guest's Bader charge, e": 0.76, "guest's Bader volume, Å³": 6.1, "guest's moment, μB": 0.0, "relaxation volume, Å³": 4.5, "those distances in the perfect crystal, Å": {"N": [1.98, 1.98, 1.98]}, "guest's distance from the site, Å": 0.06, "largest move of a host atom, Å": 0.15, "strain energy of the fixed cell, eV": 0.02, "atoms around the guest (x y z from it, Å)": "N -0.88 1.53 1.14; N 1.70 0.02 -1.27; N -0.87 -1.46 -1.27; V -1.65 0.04 2.18; V 0.79 1.45 2.18; V -0.07 -2.82 -0.08; V 2.48 -1.35 -0.08; V 0.80 -1.38 -2.33; V 0.83 -1.44 2.29; V -2.47 -1.40 -0.09; V 2.45 1.44 -0.09; V -2.50 1.45 0.00; V -0.01 2.89 0.00; V -1.66 -0.05 -2.39; V 0.88 1.41 -2.39; N 1.58 -2.74 1.03; N -3.25 0.03 -1.19; N 1.60 2.83 -1.19"}}, "added, as an interstitial": {"solution energy, eV": {"r²SCAN": 7.21, "PBEsol": 7.41, "RPBE": 7.38, "optB86b-vdW": 7.02}, "agreement": "r²SCAN, PBEsol, RPBE and optB86b-vdW put it from 7.02 to 7.41 eV, a spread of 5% of r²SCAN's value.", "in r²SCAN": {"form": "The guest lies off the sites, 1.62 Å from the nearest.", "guest's nearest atoms' distances, Å": {"V": [2.2, 2.28, 2.28, 2.46, 2.46, 2.56], "N": [2.27, 2.29, 2.36, 2.36, 2.85]}, "guest's Bader charge, e": 0.7, "guest's Bader volume, Å³": 5.7, "guest's moment, μB": 0.0, "relaxation volume, Å³": 10.3, "atoms around the guest (x y z from it, Å)": "V 0.81 -1.39 1.50; N -0.23 0.41 2.22; V -1.31 -1.21 -1.42; V 1.70 0.54 -1.42; N -0.23 0.40 -2.24; N -0.25 -2.35 -0.03; N 2.16 -0.96 -0.03; V -2.05 0.49 1.27; V 0.61 2.02 1.27; V -1.11 1.94 -1.25; N -2.68 -0.97 0.01; N 2.19 1.84 0.01; V 1.38 -2.38 -1.14; V -1.86 -2.38 1.10; V 3.00 0.42 1.10; N -2.69 1.85 -0.02; N -0.25 3.25 -0.02", "strain energy of the fixed cell, eV": 0.09}}}, "compared": {"V-rich": {"lowest of these sites": {"r²SCAN": "V site", "PBEsol": "V site", "RPBE": "V site", "optB86b-vdW": "V site"}, "each route's highest saddle over the guest on its lowest site, eV": {"as an interstitial": {"r²SCAN": 4.73, "PBEsol": 4.51, "RPBE": 4.65, "optB86b-vdW": 4.43}, "by V vacancies": {"r²SCAN": 5.1, "PBEsol": 5.42, "RPBE": 4.74, "optB86b-vdW": 5.18}}, "lowest of these routes": {"r²SCAN": "as an interstitial", "PBEsol": "as an interstitial", "RPBE": "as an interstitial", "optB86b-vdW": "as an interstitial"}}, "N-rich": {"lowest of these sites": {"r²SCAN": "V site", "PBEsol": "V site", "RPBE": "V site", "optB86b-vdW": "V site"}, "each route's highest saddle over the guest on its lowest site, eV": {"as an interstitial": {"r²SCAN": 6.37, "PBEsol": 6.2, "RPBE": 5.92, "optB86b-vdW": 6.08}, "by V vacancies": {"r²SCAN": 3.45, "PBEsol": 3.74, "RPBE": 3.47, "optB86b-vdW": 3.53}}, "lowest of these routes": {"r²SCAN": "by V vacancies", "PBEsol": "by V vacancies", "RPBE": "by V vacancies", "optB86b-vdW": "by V vacancies"}}}, "run_times": ["r²SCAN relaxation of the perfect supercell, in our DFT code (108 atoms): 55 s on 16 vCPUs (AMD EPYC).", "r²SCAN single points at the full cutoff, on the fine mesh with a search for lower electronic states, and on the coarse mesh, in our DFT code (108 atoms): 657 s on 16 vCPUs (AMD EPYC).", "single points in PBEsol, RPBE, optB86b-vdW, in our DFT code (108 atoms): 103 s on 8 vCPUs (AMD EPYC).", "relaxations of a reference crystal or molecule in each functional, in our DFT code, 8 runs (1 to 9 atoms): 7 to 49 s each on 8 vCPUs (AMD EPYC).", "a search for single sites' forms with the learned potential PET-MAD-S 1.6, which only proposes structures (108 atoms): 96 s on 4 vCPUs (AMD EPYC).", "r²SCAN relaxations of one site, in our DFT code (108 atoms): 74 s on 8 vCPUs (AMD EPYC 9755).", "r²SCAN single points at the full cutoff, on the fine mesh with a search for lower electronic states, and on the coarse mesh, in our DFT code, 4 runs (108 to 109 atoms): 36 to 47 s each on one H100.", "single points in PBEsol, RPBE, optB86b-vdW, in our DFT code, 2 runs (108 to 109 atoms): 12 to 27 s each on one H100.", "a search for forms and paths with the learned potential PET-MAD-S 1.6, which only proposes structures (109 atoms): 850 s on 8 vCPUs (Intel Xeon).", "a stretch of the search for the lowest path, which is many r²SCAN relaxations and elastic bands, in our DFT code (109 atoms): 286 s on one H100."]}